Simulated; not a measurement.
{"fragment": "HMe-amd", "formula": "C4H10N2", "abbreviations": {"HMe-amd": "N,N'-dimethylacetamidine, C4H10N2"}, "face": "Ni(111)", "about": "Part of a network of reactions for the thermal atomic layer deposition of Ni on itself. The slab was cut from the crystal at rev-vdW-DF2's lattice (a = 3.497 Å), and is 6.1 Å thick, with its lowest 50% of atoms held. It's a magnet in rev-vdW-DF2, with up to 0.7 μB on an atom, and the learned potentials that proposed its structures take no spin. In rev-vdW-DF2's tests of this slab with Cl, CO and an adatom, a finer k-mesh than the energies' moved an energy of adsorption by up to 0.01 eV (0.8%), a wider cell (where the site was the same) by 0.007 eV (0.4%), and more held layers by 0.01 eV (0.6%), where the percentages are of those energies' mean size. r²SCAN+rVV10 makes the clean slab a stronger magnet than rev-vdW-DF2 does (0.81 μB an atom against 0.65), and can stand apart on it: counted from CH₄ and H₂, it puts a C atom 0.48 eV higher, against at most 0.13 on the pure metals without spin.", "method": "Plane-wave PAW DFT. rev-vdW-DF2 made the structures and vibrations, from starts that learned potentials proposed, and r²SCAN+rVV10, optB88-vdW and RPBE are single points on those structures. optB88-vdW is close kin to rev-vdW-DF2, so their agreement shows little, and RPBE has no dispersion, so it binds large fragments too weakly. A star marks what is adsorbed. Each fragment is alone in its cell on a clean face, where a film that grows is crowded and rough. Energies are electronic, with no zero-point energy unless they say so. The slab is Ni64, with its lowest 32 atoms held, in a cell of 0.85 nm² by 25 Å, with a dipole correction. Its k-mesh is 2×2 shifted for structures and 3×3 shifted for energies, which are extrapolated from a Gaussian smearing of 0.2 eV. Each energy had a search for lower electronic states. rev-vdW-DF2's also tested for a magnet, and the other methods have spin only where it found one. Free molecules and solids were relaxed in rev-vdW-DF2 too, in cells and meshes of their own, and each method has one cutoff for them and the slab. Atoms count as bonded within 1.22 times the sum of their covalent radii plus 0.1 Å, and hollows of different stacking aren't told apart. Wavenumbers are with the slab held still, so by the reduced mass the stretch of a bond to one of its atoms is too low, by up to about half where that atom is much the lighter.", "search": "The learned potential PET-MAD relaxed 112 starts, which were made by docking it at random sites. It then tried 96 changes to the lowest. Another learned potential relaxed 144 more starts. DFT relaxed 4 of the proposed structures.", "known_errors": ["Against 9 binding energies of H, O and small molecules on Ru, Rh and Ir, derived from measurements, the mean absolute error was 0.33 eV (29% of the mean size) in rev-vdW-DF2, 0.49 (43%) in r²SCAN+rVV10, 0.33 (29%) in optB88-vdW and 0.29 (25%) in RPBE. In rev-vdW-DF2, all of them were too strong. RPBE's error is mostly that of NH₃ and two alkanes, which it binds too weakly or not at all. In rev-vdW-DF2, 7 differences between them of over 0.2 eV (0.61 on average) were 25% off, and 100% had the right sign. So rev-vdW-DF2 missed our pass mark (0.2 eV and 25%, with differences under 50% off and 85% right in sign). Trends between faces are barely tested. No measured case had a halogen, a precursor or a large ligand, or was on Mo or a compound.", "A random 75 early fragments were searched again, about three times as hard and from another seed. In rev-vdW-DF2 that found a state over 0.1 eV lower (3% of a mean formation energy) in 6 of them, by at most 0.8 eV. The larger ones among them had had about 50 to 65 starts on PET-MAD, where later ones have 112."], "adsorption_energy_eV": {"reaction": "HMe-amd(g) → HMe-amd*", "rev-vdW-DF2": -1.62, "r²SCAN+rVV10": -1.88, "optB88-vdW": -1.64, "RPBE": 0.19, "range": "2.07 eV, 155% of their mean size (0.26 eV without RPBE)", "signs": "differ, but only by RPBE's"}, "formation_energy_eV": {"reaction": "4 CH4(g) + 2 NH3(g) → HMe-amd* + 6 H2(g)", "rev-vdW-DF2": 2.92, "r²SCAN+rVV10": 3.27, "optB88-vdW": 2.85, "RPBE": 5.51, "range": "2.66 eV, 73% of their mean size (0.42 eV without RPBE)", "signs": "agree"}, "desorption": {"about": "Whole, by detailed balance with an ideal gas, assuming that every collision sticks with no barrier, on 15 sites a nm². It may react sooner. The adsorbate's atoms vibrate harmonically on a rigid slab, with imaginary modes and those under 50 cm⁻¹ raised to that, which understates the entropy of what is loosely bound.", "°C": [200, 300, 400], "rev-vdW-DF2_zero_point_change_on_adsorbing_eV": 0.04, "free_energy_of_adsorption_at_10_Pa_eV": {"rev-vdW-DF2": [-0.07, 0.25, 0.56], "r²SCAN+rVV10": [-0.33, -0.01, 0.31], "optB88-vdW": [-0.09, 0.23, 0.54]}, "log10_rate_constant_per_s": {"rev-vdW-DF2": [3.2, 6.1, 8.1], "r²SCAN+rVV10": [0.5, 3.8, 6.2], "optB88-vdW": [3.0, 5.9, 7.9], "range": [2.7, 2.3, 1.9]}, "unbound_at_this_structure_or_too_weakly_bound_for_a_rate_in": ["RPBE"]}, "in_rev-vdW-DF2": {"bonded": "N to 2 Ni; C to 1 Ni; N to 1 Ni", "bonds_to_the_slab_Å": {"N5–Ni(s)": [1.93, 1.97], "C6–Ni(s)": [1.94], "N11–Ni(s)": [2.02]}, "own_bonds_Å": {"C1–N5": 1.48, "N5–C6": 1.44, "C6–C7": 1.52, "C6–N11": 1.5, "N11–C13": 1.48}, "bader_charge_e": -0.33, "bader_charges_e": {"C1": 0.31, "N5": -0.99, "C6": 0.49, "C7": 0.02, "N11": -0.95, "C13": 0.3}, "work_function_eV": {"clean": 5.33, "with_it": 3.77}, "d_band_centre_of_the_bonded_atoms_when_clean_eV": -1.46, "moment_of_the_cell_μB": {"clean": 41.45, "with_it": 40.44}, "largest_move_of_a_slab_atom_Å": 0.16, "wavenumbers_cm-1": "92 112 124 161 204 219 245 253 272 306 322 335 373 501 512 621 685 827 876 981 1005 1029 1052 1068 1101 1112 1128 1186 1340 1361 1381 1391 1407 1413 1419 1430 1439 1443 2877 2892 2921 2951 2984 2990 2994 3025 3029 3285", "poses_and_their_eV_above_it_on_the_structures_mesh": [["N to 2 Ni; C to 1 Ni; N to 1 Ni", 0.0], ["N to 2 Ni; C to 1 Ni; N to 1 Ni", 0.1], ["N to 1 Ni (×2)", 0.19], ["N to 2 Ni; C to 1 Ni", 0.23]], "structure_Å": "C1 0.00 0.00 2.75; H2 0.32 0.81 3.44; H3 0.89 -0.54 2.41; H4 -0.65 -0.70 3.31; N5 -0.70 0.57 1.58; C6 -1.80 1.45 1.86; C7 -2.78 0.97 2.92; H8 -3.06 -0.07 2.70; H9 -3.70 1.57 2.91; H10 -2.34 1.02 3.93; N11 -1.30 2.84 2.04; H12 -0.31 2.81 2.32; C13 -2.06 3.74 2.94; H14 -3.09 3.84 2.58; H15 -2.06 3.37 3.98; H16 -1.59 4.73 2.91; Ni(s) 0.18 1.34 0.04; Ni(s) -1.15 -0.70 0.15; Ni(s) -2.48 1.41 0.04; Ni(s) -1.18 3.49 0.13"}, "run_times": ["a search for a fragment's poses with the learned potential PET-MAD (80 atoms): 673 s on 16 vCPUs (AMD EPYC).", "relaxations with a learned potential, and not DFT (80 atoms): 18 s on one shared H100.", "rev-vdW-DF2 relaxation of a slab, 5 runs (64 to 80 atoms): 78 to 971 s each on 16 vCPUs (AMD EPYC, Intel Xeon).", "rev-vdW-DF2 single point on a slab, with a search for lower electronic states, 3 runs (64 to 80 atoms): 123 to 237 s each on 16 vCPUs (AMD EPYC).", "r²SCAN+rVV10 single point on a slab, with a search for lower electronic states, 2 runs (64 to 80 atoms): 646 to 859 s each on 16 vCPUs (AMD EPYC).", "optB88-vdW single point on a slab, with a search for lower electronic states, 2 runs (64 to 80 atoms): 437 to 463 s each on 16 vCPUs (Intel Xeon).", "RPBE single point on a slab, with a search for lower electronic states, 2 runs (64 to 80 atoms): 132 to 187 s each on 16 vCPUs (AMD EPYC, Intel Xeon).", "rev-vdW-DF2 force constants of an adsorbate by finite differences in the DFT code, 3 runs (80 atoms): 591 to 1,004 s each on 16 vCPUs (AMD EPYC)."]}